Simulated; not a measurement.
{"formula": "GeTaS3", "space_group": "Pnma", "property": "surface energy and work function", "of": {"face": "(1 0 0)", "termination": "Ge, with S at 0.17 Å beneath it as cut"}, "method": {"name": "r²SCAN+rVV10 on a slab", "program": "dft", "known_error": "In our r²SCAN tests, work functions were 0.2 eV too low on average and up to 0.7 (37 faces of 16 crystals), and five elements' mean surface energies within 21% of measurement; compounds' are untested."}, "notes": ["The surface stress is rough: in our test on one face of a metal, it went from 0.8 to 1.9 N/m with the mesh and the thickness.", "Layers, chains or molecules can stay where the learned potential left them, with forces under the limit, so the outer atoms' moves are unsure.", "The cut breaks no bond between nearest neighbours.", "The slab is bare and stoichiometric. A learned potential (PET-OMat) chose its cut and starting positions, from which r²SCAN+rVV10 relaxed it. A reconstruction may have been missed, and no other thickness was tried.", "The values leave out spin–orbit coupling."], "structure": {"cell": {"a": 14.736, "b": 3.401, "c": 9.172}, "sites": [["Ge", "4c", 0.1926, 0.25, 0.133], ["Ta", "4c", 0.4419, 0.25, 0.8853], ["S", "4c", 0.1809, 0.25, 0.3958], ["S", "4c", 0.4184, 0.25, 0.6113], ["S", "4c", 0.4392, 0.25, 0.1524]], "relaxed_in": "r²SCAN+rVV10", "starting_structure": "a calculated one from the Alexandria database", "slab": {"atoms": 20, "thickness_A": 14.7, "surface_cell": {"a": 3.4, "b": 9.17, "gamma": 90.0}}}, "values": {"surface_energy_J_per_m2": 0.16, "work_function_eV": 4.73, "tensile_surface_stress_averaged_over_directions_N_per_m": 0.1, "outer_atoms_move_out_from_slab_middle_A": {"Ge": 0.04}}, "ground_state": {"method": "r²SCAN+rVV10", "program": "dft", "energy_above_hull_meV_per_atom": 96, "magnetic_order": "none"}, "run_times": {"this_property": ["The learned potential PET-OMat, first guess at the structure, which DFT may not use (20 atoms): 8 s on 4 vCPUs (AMD EPYC).", "The learned potential PET-OMat, screening and relaxations of candidate slabs, 4 runs: from 35 s (at most 112 atoms, 1 face) to 3.3 min (at most 112 atoms, 13 faces) on 16 vCPUs, summing to 6.9 min.", "r²SCAN+rVV10 relaxation in a fixed cell, 3 runs (cell with vacuum): from 16 s (20 atoms, 44 k-points, 4 steps) to 69 s (40 atoms, 33 k-points, 6 steps) on 16 vCPUs (AMD EPYC), summing to 2.2 min.", "r²SCAN+rVV10 single point, 6 runs: from 15 s (20 atoms, 96 k-points, cell with vacuum) to 57 s (40 atoms, 64 k-points, cell with vacuum) on 16 vCPUs, summing to 3.1 min.", "Together these used 3.3 vCPU-hours.", "These runs were for 3 cuts of its faces together."]}}